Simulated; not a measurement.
{"formula": "Ba3Sr6Ir", "space_group": "Cmcm", "property": "Bader charges", "method": {"name": "r²SCAN, with Bader's analysis of the density", "program": "our DFT code", "known_error": "In our tests on over 100 crystals, our DFT code's and VASP's mean charges of an element differed by 0.01 e in the median, and by about 0.3 e at most, in perchlorates, where our DFT code's match a calculation with all the electrons."}, "notes": ["Sites are numbered by element in the order of the structure's list, and are given only where an element's atoms differ by 0.05 e or more.", "A Bader charge is not an oxidation state: in a salt it's usually smaller, and in an alloy it also counts how the atoms share the space.", "Our own script averages the atoms' charges, and gives any maximum of the density on a bond between two like atoms of a non-metal or metalloid to those atoms.", "Electrons between the atoms, as in an electride, count as an atom's unless the density has a maximum there.", "The values leave out spin–orbit coupling."], "values": {"mean_charges_e": {"Ba": 0.49, "Sr": 0.24, "Ir": -2.93}, "charges_of_unlike_sites_e": {"Ba1": 0.69, "Ba2": 0.38, "Sr1": 0.42, "Sr2": 0.88, "Sr3": 0.58, "Sr4": -0.5}, "mean_basin_volumes_Å3": {"Ba": 51.8, "Sr": 52.8, "Ir": 61.4}}, "structure": {"cell": {"a": 18.69, "b": 18.769, "c": 6.083}, "sites": [["Ba", "4c", 0, 0.0939, 0.25], ["Ba", "8g", 0.168, 0.5843, 0.25], ["Sr", "4c", 0, 0.4059, 0.25], ["Sr", "4c", 0, 0.7504, 0.25], ["Sr", "8g", 0.1575, 0.251, 0.25], ["Sr", "8g", 0.1675, 0.915, 0.25], ["Ir", "4c", 0, 0.2481, 0.25]], "relaxed_in": "r²SCAN", "starting_structure": "a calculated one from the Alexandria database"}, "ground_state": {"method": "r²SCAN", "program": "our DFT code", "energy_above_hull_meV_per_atom": 31, "magnetic_order": "none"}, "run_times": {"this_property": ["Our DFT code, r²SCAN single point with Bader charges (20 atoms, 80 k-points): 36 s on 16 vCPUs (Intel Xeon)."]}}